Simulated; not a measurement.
{"formula": "MgSiO3", "space_group": "R-3", "property": "point defect", "of": {"defect": "O vacancy"}, "method": {"name": "HSE06 supercell at one k-point, with the atoms held where r²SCAN left them after a search in PBEsol, and corrected for its size", "program": "VASP 6.6.1, with our DFT code for the band gap and the permittivities, and pydefect 0.10.1 for the correction", "known_error": "Seven anion vacancies' levels were 0.5 eV from measured ones on average."}, "notes": ["Charges from +2 to −2 were calculated, in a supercell of 80 atoms whose images lie 9.5 Å apart. There, at one mean-value k-point, away from Γ, VASP relaxed 13 defect structures with PBEsol, and then, with r²SCAN, the best at each charge that the defect held. A relaxation stops, often at its first step in the second functional, once it is predicted to gain under 4 meV more in the first or 8 meV in the second, and that gain is counted. One that runs out of steps may have up to 50 meV left. The size correction (after Kumagai and Oba) uses a static permittivity of 9.2 to 9.3 by axis.", "The remaining notes are on the crystal's structure and ground state.", "The gap in r²SCAN is typically 20 to 30% too narrow, by our tests."], "caution": "Some of these results are doubtful; see the notes after them.", "values": {"host_band_gap_eV": 8.13, "stable_charges": [2, 1, 0, -1, -2], "transition_levels": [{"charges": "+2/+1", "above_valence_band_eV": 3.97, "below_conduction_band_eV": 4.17}, {"charges": "+1/0", "above_valence_band_eV": 4.16, "below_conduction_band_eV": 3.97}, {"charges": "0/-1", "above_valence_band_eV": 7.56, "below_conduction_band_eV": 0.58}, {"charges": "-1/-2", "above_valence_band_eV": 7.81, "below_conduction_band_eV": 0.32}]}, "structure": {"cell": {"a": 4.731, "c": 13.562}, "sites": [["Mg", "6c", 0, 0, 0.1404], ["Si", "6c", 0, 0, 0.3422], ["O", "18f", 0.0113, 0.3807, 0.9264]], "relaxed_in": "r²SCAN", "starting_structure": "a calculated one from the Materials Project"}, "ground_state": {"method": "r²SCAN", "program": "our DFT code", "energy_above_hull_meV_per_atom": 109, "magnetic_order": "none"}, "notes_on_the_results": {"notes": ["VASP then ran HSE06 on five of the defect's structures and on the perfect cell, with the atoms held. Those are the states that were stable in r²SCAN or might become so, and the hybrid hasn't tested any other charge. The valence-band top is the perfect cell's highest level, moved by r²SCAN's step from its k-point to the true top, and the gap of 8.1 eV is HSE06's by our DFT code.", "As the Fermi level rises through the gap, the defect's charge goes from +2 to +1, then 0, then −1, then −2. (+2/+1) lies 3.97 eV above the valence-band top and 4.17 eV below the conduction-band bottom. (+1/0) lies 4.16 eV above the valence-band top and 3.97 eV below the conduction-band bottom. (0/−1) lies 7.56 eV above the valence-band top and 0.58 eV below the conduction-band bottom. (−1/−2) lies 7.81 eV above the valence-band top and 0.32 eV below the conduction-band bottom.", "Counting from the valence-band top, the study from r²SCAN's energies, in the same gap, has (+2/+1) at 3.88 eV; (+1/0) at 4.21 eV; (0/−1) at 7.57 eV; (−1/−2) at 8.00 eV.", "At a charge of +2, its 2 nearest Si (at first 1.76 to 1.83 Å away) move about 0.25 Å outwards, and its nearest Mg (at first 1.99 Å away) moves about 0.25 Å outwards. At a charge of +1, with one unpaired electron and 53% of the atoms' spin on one Si and three O, its 2 nearest Si (at first 1.76 to 1.83 Å away) move about 0.1 Å outwards, and its nearest Mg (at first 1.99 Å away) moves by under 0.05 Å on average. At a charge of 0, its 2 nearest Si (at first 1.76 to 1.83 Å away) move about 0.05 Å inwards, and its nearest Mg (at first 1.99 Å away) moves about 0.15 Å inwards. At a charge of −1, with one unpaired electron and 55% of the atoms' spin on two Si, its 2 nearest Si (at first 1.76 to 1.83 Å away) move about 0.05 Å inwards, and its nearest Mg (at first 1.99 Å away) moves about 0.4 Å inwards. At a charge of −2, its 2 nearest Si (at first 1.76 to 1.83 Å away) move about 0.1 Å inwards, and its nearest Mg (at first 1.99 Å away) moves about 0.55 Å inwards.", "The charge +1 is stable by only 0.09 eV, which is within this method's error, so it may not be stable at all. HSE06 often makes so wide a gap too narrow, by a few tenths of an eV or, in the widest, by over 2 eV, so levels may lie further from one edge or both than is given, and one just inside the true gap may be missed.", "The remaining notes are on the crystal's structure and ground state.", "The crystal lies 109 meV per atom above another structure of this formula, a measured one (COD 1548551) in space group P2_1/c."]}, "run_times": {"this_property": ["Our DFT code, r²SCAN single point (10 atoms, 100 k-points): 5 s on 4 vCPUs (AMD EPYC).", "Our DFT code, HSE06 single point with band energies (10 atoms, 4×4×4 k-mesh, bands at 1 k-point): 11 s on 16 vCPUs (AMD EPYC).", "Our DFT code, r²SCAN single point with band energies (10 atoms, 6×6×6 k-mesh, bands at 4 k-points): 7 s on 4 vCPUs (AMD EPYC).", "Our DFT code, r²SCAN DFPT Γ-point phonons, permittivity and Born charges with their ground state (10 atoms, 100 k-points, further k-points of its own for the field's response): 11 s on 16 vCPUs (AMD EPYC).", "pydefect, finite-size charge corrections, 18 runs: 2 to 3 s each on 4 vCPUs, summing to 40 s.", "Its runs, timed or not, include those on the perfect crystal, and the semilocal search for the defect's structures."]}}